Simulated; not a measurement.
{"formula": "La2YSe3", "space_group": "Fddd", "property": "orbital make-up of the electronic states", "method": {"name": "r²SCAN+rVV10, with Löwdin's projections of the states", "program": "our DFT code", "known_error": "In our tests on 61 crystals, our DFT code and VASP agreed within 0.05 eV on a centre and 1 point on a share nine times in ten, but another choice of orbitals often changes a share by 10 to 60% of itself, and typically moves a centre by 0.1 eV, or by 0.3 for an early metal's d and 0.7 for a metal's p."}, "notes": ["Our DFT code projects the states on free atoms' orbitals, made orthogonal by Löwdin's method, and our own script averages over energy, so counts and shares are approximate.", "A shell's centre is the mean energy of the middle 80% of its filled states, over all its element's atoms, and its marks are the means around their 10% and 90% points. Its count includes its share of the bonds, so a formally empty shell has one too.", "Energies are from the Fermi level, and states are counted down to −12 eV, or −17 for La 5d, Y 4d and Se 4p. A shell may have gaps between its marks, so its centre is a mean and needn't be a level. Weight in a distant band can pull a mark far out, and the centre too.", "Densities of states are of both spins, and are converged to about 5%, except beside narrow peaks and in dips. Those at the Fermi level are averaged over about 0.1 eV, so beside a steep edge they take in its tail.", "The rest of the states lies in shells that aren't named, such as most elements' outer s, or in no orbital, as between the atoms. Most metals' empty p shells aren't projected on, so their neighbours' counts and shares take in part of that weight.", "The d shells of La and Y are wide enough to take in part of the neighbours' states, so their weight in the filled states and at the Fermi level can be too high.", "The f shell of La is empty in the free atom, so its count is mixed in from other states, and its weight in the filled states and at the Fermi level depends much on the projection.", "These states are calculated without spin–orbit coupling, which would split Se 4p."], "values": {"filled_shells": {"La 5d": {"electrons_per_atom": 2.2, "centre_eV": null, "lower_mark_eV": null, "upper_mark_eV": -0.3}, "La 4f": {"electrons_per_atom": 0.2, "centre_eV": -2.24, "lower_mark_eV": -4.9, "upper_mark_eV": -0.1}, "Y 4d": {"electrons_per_atom": 2.0, "centre_eV": null, "lower_mark_eV": null, "upper_mark_eV": -0.3}, "Se 4p": {"electrons_per_atom": 4.5, "centre_eV": -4.7, "lower_mark_eV": -5.7, "upper_mark_eV": -3.9}}, "states_at_the_fermi_level_per_eV_per_atom": 0.56, "mean_states_per_eV_per_atom_in_ranges_from_the_fermi_level": {"−1.5 to 0 eV": 0.31, "−0.3 to 0 eV": 0.5, "0 to 0.3 eV": 0.59, "0 to 1.5 eV": 1.08}, "shares_at_the_fermi_level_percent": {"La 5d": 52, "Y 4d": 22, "La 4f": 13, "Se 4p": 6, "the rest": 6}, "states_at_the_fermi_level_per_eV_per_atom_of_its_element": {"La 5d": 0.87, "La 4f": 0.22, "Y 4d": 0.74, "Se 4p": 0.07}}, "structure": {"origin_choice": 2, "cell": {"a": 8.446, "b": 11.936, "c": 25.278}, "sites": [["La", "16g", 0.125, 0.125, 0.0445], ["La", "16g", 0.125, 0.125, 0.3733], ["Y", "16g", 0.125, 0.125, 0.542], ["Se", "16e", 0.3922, 0.125, 0.125], ["Se", "32h", 0.1176, 0.3681, 0.7114]], "relaxed_in": "r²SCAN+rVV10", "starting_structure": "a calculated one from the Alexandria database"}, "ground_state": {"method": "r²SCAN+rVV10", "program": "our DFT code", "energy_above_hull_meV_per_atom": 6, "magnetic_order": "none"}, "notes_on_the_results": {"notes": ["Part of La 5d lies far down, among the s bands, which pull its lower mark down to −9.6 eV, and can pull its centre too, which comes out at −3.32 eV, so neither is given as a value.", "Part of Y 4d lies far down, among the s bands, which pull its lower mark down to −10.0 eV, and can pull its centre too, which comes out at −3.68 eV, so neither is given as a value.", "Within 1.5 eV of the Fermi level the density of states, per eV and atom and averaged over about 0.1 eV, is highest (3.68) at the upper end of that range. Within 1.5 eV of the Fermi level it is lowest (0.12) at the lower end of that range."]}, "run_times": {"this_property": ["Our DFT code, r²SCAN+rVV10 single point with density of states (24 atoms, 6×6×6 k-mesh, 10×10×10 k-mesh for the density of states): 6.2 min on 16 vCPUs (Intel Xeon)."]}}